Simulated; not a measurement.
{"formula": "Pd7Se2", "space_group": "P2_1/c", "property": "vacancy", "of": {"defect": "Se vacancy", "charge": 0}, "method": {"name": "r²SCAN supercell, relaxed in a fixed cell", "program": "dft", "known_error": "In 25 pure metals the vacancy's energy was 0.3 eV from the measured one on average and up to 1.1 eV off; no alloy or metallic compound was checked, and of magnetic compounds only two oxides, whose O vacancies were 0.3 and 0.9 eV too high."}, "notes": ["It is in a supercell of 72 atoms that repeats every 10.7 Å.", "In the compound the chemical potential of Se is at most its element's, and wherever it is lower, the vacancy costs less by as much."], "values": {"formation_energy_with_its_atom_put_in_its_element_eV": 1.89, "the_same_with_no_atom_moved_eV": 2.37, "element_as": "trigonal Se (space group P3_121)", "change_of_net_moment_muB": 0.0}, "structure": {"cell": {"a": 5.596, "b": 5.372, "c": 9.485, "beta": 93.62}, "sites": [["Pd", "2a", 0, 0, 0], ["Pd", "4e", 0.0708, 0.1547, 0.2926], ["Pd", "4e", 0.2955, 0.0816, 0.5738], ["Pd", "4e", 0.4696, 0.5985, 0.6498], ["Se", "4e", 0.2733, 0.7281, 0.8787]], "relaxed_in": "r²SCAN", "starting_structure": "a measured one from the Crystallography Open Database"}, "ground_state": {"method": "r²SCAN", "program": "dft", "energy_above_hull_meV_per_atom": 17, "magnetic_order": "none"}, "notes_on_the_results": {"notes": ["Relaxing moves the nearest atoms: 8 Pd by 0.04 to 0.32 Å inwards. The only distance that shortens by 0.4 Å or more, to under 3.6 Å, is Pd–Pd, from 3.58 to 3.18 Å.", "A learned potential (PET-OMat) gave DFT its first guess. It also pushed the atoms around this vacancy to look for other minima, and the lowest that it reached in that way led DFT to the same energy as another starting structure. From the undistorted crystal, DFT reached the same energy."]}, "run_times": {"this_property": ["The learned potential PET-OMat, relaxations of a supercell with a vacancy (71 atoms, 1 defect position): 68 s on 16 vCPUs (AMD EPYC).", "r²SCAN relaxation in a fixed cell, 4 runs (18 k-points): from 3.0 min (72 atoms, 5 steps) to 4.0 min (71 atoms, 7 steps) on 16 vCPUs (AMD EPYC), summing to 13 min.", "r²SCAN single point, 9 runs: from 45 s (18 atoms, 576 k-points) to 10 min (71 atoms, 144 k-points) on 16 vCPUs (AMD EPYC), summing to 37 min.", "r²SCAN single point (18 atoms, 72 k-points): 25 s on 4 vCPUs (AMD EPYC).", "Together these used 14 vCPU-hours.", "Its runs, timed or not, include those on the perfect crystal, but not any shared ones behind its element's energy."]}}